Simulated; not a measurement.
{"formula": "NbSe3", "space_group": "P2_1/m", "property": "relaxed structure and ground state", "method": {"name": "PBEsol", "program": "dft", "in_general": "The crystal is relaxed with density functional theory in a plane-wave PAW code, using PBEsol, a GGA functional, with spin. DFT starts from a learned potential's guess (PET-MAD or PET-OMat) where that lies near the starting structure, and from the starting structure too where the guess goes far. A few collinear magnetic orders are tried wherever a moment survives, and the relaxation keeps the starting symmetry unless such an order lowers it. All this is at 0 K, for perfectly ordered crystals, without zero-point energy, spin–orbit coupling, a Hubbard U or long-range dispersion forces."}, "values": {"volume_Å3_per_atom": 21.21, "density_g_per_cm3": 6.46, "formation_energy_eV_per_atom": -0.726, "band_gap_eV": 0.0, "magnetic_order": "none"}, "structure": {"cell": {"a": 10.071, "b": 3.453, "c": 15.473, "beta": 108.94}, "sites": [["Nb", "2e", 0.0383, 0.25, 0.3829], ["Nb", "2e", 0.3318, 0.25, 0.0364], ["Nb", "2e", 0.385, 0.25, 0.7097], ["Se", "2e", 0.1234, 0.25, 0.5686], ["Se", "2e", 0.4071, 0.25, 0.2218], ["Se", "2e", 0.4613, 0.25, 0.9059], ["Se", "2e", 0.5812, 0.25, 0.4093], ["Se", "2e", 0.7513, 0.25, 0.5811], ["Se", "2e", 0.7829, 0.25, 0.2502], ["Se", "2e", 0.8307, 0.25, 0.0796], ["Se", "2e", 0.8385, 0.25, 0.9254], ["Se", "2e", 0.9343, 0.25, 0.7377]], "relaxed_in": "PBEsol", "starting_structure": "a measured one from the Crystallography Open Database", "before_relaxation": {"space_group": "P2_1/m", "cell": {"a": 10.009, "b": 3.48, "c": 15.497, "beta": 108.04}, "sites": [["Nb", "2e", 0.0347, 0.25, 0.3815], ["Nb", "2e", 0.3329, 0.25, 0.0387], ["Nb", "2e", 0.3897, 0.25, 0.7059], ["Se", "2e", 0.1244, 0.25, 0.5665], ["Se", "2e", 0.4029, 0.25, 0.2241], ["Se", "2e", 0.4613, 0.25, 0.9054], ["Se", "2e", 0.5775, 0.25, 0.4131], ["Se", "2e", 0.7533, 0.25, 0.5877], ["Se", "2e", 0.7785, 0.25, 0.2512], ["Se", "2e", 0.8312, 0.25, 0.0755], ["Se", "2e", 0.842, 0.25, 0.9246], ["Se", "2e", 0.9355, 0.25, 0.739]]}}, "measured": ["Measured at 145 K: a = 10.009 Å, b = 3.480 Å, c = 15.497 Å and β = 108.04° (Hodeau et al., Journal of Physics C Solid State Physics, 1978; COD 1009037). The relaxed volume is 0.8% smaller. In the measured cell, the relaxed fractional coordinates put every atom within 0.10 Å of its measured place."], "notes_on_the_results": {"notes": ["Relaxed NbSe₃: space group P2_1/m, 24 atoms in the primitive cell, 21.21 Å³ per atom, 6.46 g/cm³", "Neighbours: Nb1 and Nb2 have 8 Se at 2.62 to 2.74 Å. Nb3 has 8 Se at 2.63 to 2.88 Å. Se1 and Se3 have 4 Nb at 2.63 to 2.88 Å. Se2 and Se6 have 3 Nb at 2.63 to 2.72 Å and 1 Se at 2.83 to 2.86 Å. Se4 and Se5 have 2 Nb at 2.63 to 2.65 Å and 2 Se at 2.52 to 2.86 Å. Se7 has 2 Se at 2.41 and 2.83 Å and 2 Nb at 2.64 Å. Se8 and Se9 have 1 Se at 2.41 to 2.52 Å and 2 Nb at 2.62 to 2.63 Å. The shortest Nb–Nb distance is 3.45 Å.", "The strongest bonds, judged by their lengths, form layers, and the shortest contact between those is Se–Se at 3.34 Å.", "DFT ends in this structure both from the starting structure and from a learned potential's guess.", "Formation energy: −0.726 eV per atom, from bcc Nb (space group Im-3m) and trigonal Se (space group P3_121).", "Magnetism: no moments. No lower state came from starting with parallel spins.", "Band gap (PBEsol): none, so it is a metal. The density of states at the Fermi level, averaged over about 0.1 eV, is 0.18 per eV per atom."]}, "run_times": {"this_calculation": ["The learned potential PET-MAD, first guess at the structure, which DFT may not use (24 atoms): 16 s on 4 vCPUs (AMD EPYC).", "PBEsol single point, 3 runs (24 atoms): from 16 s (60 k-points, light settings) to 28 s (24 k-points, spin-polarised) on 4 vCPUs (AMD EPYC), summing to 68 s.", "PBEsol single point, 2 runs (24 atoms, 60 k-points, spin-polarised, light settings): 11 to 20 s each on 16 vCPUs (AMD EPYC).", "PBEsol relaxation, 4 runs (24 atoms): from 19 s (30 k-points, 7 steps) to 3.8 min (72 k-points, 10 steps) on 16 vCPUs, summing to 6.7 min.", "PBEsol single point with band energies (24 atoms, 96 k-points, bands at 159 k-points): 3.8 min on 16 vCPUs (Intel Xeon).", "Together these used 3.0 vCPU-hours."]}}